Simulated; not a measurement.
{"formula": "Sc2VCo3", "space_group": "R-3m", "property": "electron–phonon coupling and superconductivity", "method": {"name": "Harmonic phonons and their coupling to the electrons by linear response in r²SCAN, without spin–orbit coupling, and then the isotropic Eliashberg equations, with an assumed μ* of 0.13, the conventional value (arXiv:cond-mat/9604124), which we take at the phonons' root mean square energy", "program": "dft", "known_error": "In our tests on 39 superconductors it gave 0.3 to 5.5 times the measured transition temperature, and typically 1.3 times, on 20 its λ was typically 1.5 times the value inferred from experiment, and a few metals that hardly superconduct, or don't, got transitions of up to 12 K."}, "notes": ["The mesh of phonons stands for a supercell 11 Å wide. The electrons' smearing of 0.4 eV, with which the phonons were calculated, can hide a weak charge-density wave. For the sums over the Fermi surface, the phonons and their coupling were interpolated onto a much denser mesh.", "With an eighth of the points on the mesh for the Fermi surface, λ comes out within 1%. The full mesh's density of states is within 3% of the converged one. The phonons' own mesh wasn't refined. At q = (0, 0, 1.5) and q = (0.5, 0, 0.5) in the reciprocal axes of the cell that is given, where a distortion would double the primitive cell, the phonons are merely interpolated, so an instability there could be missed.", "A transition temperature of zero means that none was found down to 0.1 K.", "The remaining notes are on the crystal's structure and ground state.", "r²SCAN puts the magnetic metals Cr, Fe and Co too low in energy beside many of their compounds, so one that has been made can seem unstable, most of all where that element is among its competing phases."], "values": {"electron_phonon_coupling_lambda": 0.3, "lambda_by_the_element_that_moves": {"Sc": 0.1, "V": 0.05, "Co": 0.15}, "three_lowest_branches_share_of_lambda_percent": 20, "most_strongly_coupled_share_of_the_zone_that_gives_half_of_lambda_percent": 45, "superconducting_temperature_K": 0.0, "superconducting_temperature_at_other_mu_star_K": {"0.10": 0.12, "0.16": 0}, "superconducting_temperature_anisotropic_K": 0.0, "sommerfeld_coefficient_with_phonon_enhancement_mJ_per_K2_per_mol_of_formula_units": 13, "states_of_both_spins_at_fermi_level_per_eV_per_atom": 0.68, "plasma_energy_eV": 4.3, "root_mean_square_fermi_speed_1e6_m_per_s": 0.38, "coupling_weighted_logarithmic_mean_phonon_energy_meV": 23, "coupling_weighted_root_mean_square_phonon_energy_meV": 26, "lambda_times_mean_square_phonon_energy_meV2": 200, "phonon_energy_below_which_half_of_lambda_lies_meV": 25, "highest_phonon_energy_meV": 39}, "structure": {"cell": {"a": 5.08, "c": 11.064}, "sites": [["Sc", "6c", 0, 0, 0.3719], ["V", "3a", 0, 0, 0], ["Co", "9d", 0.5, 0, 0.5]], "relaxed_in": "r²SCAN", "starting_structure": "a calculated one, made by putting other elements into a structure from the Materials Project or the Crystallography Open Database and relaxing it with the learned potential PET-OMat"}, "ground_state": {"method": "r²SCAN", "program": "dft", "energy_above_hull_meV_per_atom": 43, "magnetic_order": "none"}, "run_times": {"this_property": ["r²SCAN single point, 2 runs (6 atoms): 2 s (5×5×5 k-mesh) and 7 s (11×11×11 k-mesh) on 4 vCPUs (AMD EPYC 9R45).", "r²SCAN relaxation (6 atoms, 8×8×8 k-mesh, 4 steps): 8 s on 4 vCPUs (AMD EPYC 9R45).", "r²SCAN DFPT electron–phonon coupling with its ground state, Boltzmann resistivity and Eliashberg equations (6 atoms, 432 k-points, 16-point q-mesh, 8,192-point fine k- and q-mesh): 19 min on 60 vCPUs (Intel Xeon).", "Together these used 19 vCPU-hours."]}}